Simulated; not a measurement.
{"formula": "Ba2GdCmO6", "space_group": "Fm-3m", "property": "magnetic ground state among collinear orders", "method": {"name": "r²SCAN", "program": "dft", "known_error": "On compounds of Ce, Yb and the actinides in our tests, it told rightly whether a magnet has a net moment or is an antiferromagnet in 29 of 41, and gave moments to 30 of 43 that have no magnetic order."}, "notes": ["The moments are spins alone, and a site's is that within a sphere whose radius is about 0.4 of its atom's shortest bond.", "The values with spin–orbit coupling rest on a further run, with no atom moved and the spins started along c. All the others leave it out.", "Nearly all the compounds of Cm from which the hull is built are copies of like elements' compounds, so a missing competing phase is likelier than usual.", "A partly filled 5f shell has several states in r²SCAN, and a calculation can end in one that is up to 0.1 eV per atom above the lowest, with another gap and another ranking of the magnetic orders.", "The moments on curium are the spins alone, without the orbital moment, which opposes the spin and is usually as large or larger. The real moments on curium, and their order, may be quite different, or they may vanish.", "r²SCAN can choose the wrong magnetic order in a metal."], "caution": "Some of these results are doubtful; see the notes after them.", "structure": {"cell": {"a": 8.754}, "sites": [["Ba", "8c", 0.25, 0.25, 0.25], ["Gd", "4a", 0, 0, 0], ["Cm", "4b", 0.5, 0.5, 0.5], ["O", "24e", 0.2552, 0, 0]], "relaxed_in": "r²SCAN", "starting_structure": "a guess, made by putting other elements into another crystal's structure, with its cell estimated from like compounds, by learned potentials and a fit to DFT's volumes"}, "values": {"magnetic_order": "antiferromagnetic", "kind_of_order_is_decided_in_this_method": false, "net_moment_μB_per_formula_unit": 0.0, "site_moments_μB": {"Gd": [6.77, -6.77], "Cm": [5.06, -5.06], "O": [0.11, -0.11]}, "with_spin_orbit": {"sizes_of_spin_moments_μB": {"Gd": 6.74, "Cm": 4.82}}, "without_it_on_the_same_k_points": {"sizes_of_spin_moments_μB": {"Gd": 6.77, "Cm": 5.07}}, "list_of_orders": [{"order": "parallel spins", "energy_meV_per_magnetic_atom": 0}, {"order": "spins opposed in 2/3 of the Cm–Cm pairs at 6.19 Å and 1/3 of the Cm–Gd pairs at 4.38 Å", "energy_meV_per_magnetic_atom": 28}, {"order": "the ground state's order (spins opposed in 1/3 of the Cm–Cm pairs at 6.19 Å and 1/6 of the Cm–Gd pairs at 4.38 Å)", "energy_meV_per_magnetic_atom": 38}, {"order": "Cm opposed to Gd (spins opposed in none of the Cm–Cm pairs at 6.19 Å and all of the Cm–Gd pairs at 4.38 Å)", "energy_meV_per_magnetic_atom": 73}]}, "ground_state": {"method": "r²SCAN", "program": "dft", "energy_above_hull_meV_per_atom": 34}, "notes_on_the_results": {"notes": ["By their coarse meshes of k-points, the list's energies can be several meV off.", "The magnetic order is undecided, since the lowest states are too close to rank with confidence. One of them has a net moment of 12.0 μB per formula unit, and the values are for another. Cm spins are opposed in 1/3 of the Cm–Cm pairs at 6.19 Å and in 1/3 at 8.75 Å. Gd spins are opposed in 1/3 of the Gd–Gd pairs at 6.19 Å and in 1/3 at 8.75 Å. The spins form (100) layers 4.4 Å apart, two up and two down.", "This is the lowest state found from 14 collinear starts. The list's distances and energies, per Gd or Cm atom, are from rougher runs with fewer k-points, on the structure relaxed from parallel spins. With the two compared states relaxed and with the full k-points, this state lies 0.4 meV per Gd or Cm atom below parallel spins. The list leaves out further states, from +52 up.", "In its magnetic order, a distortion strains the crystal by up to 1.2% and shifts atoms by up to 0.04 Å, which is averaged out in the structure that is given. Before that averaging, Cm has 6 O (2 at 2.08 and 4 at 2.18 Å).", "r²SCAN puts the filled 5f levels of curium too high and the empty ones too low, which can close a gap. Such salts are usually insulators, so the real crystal may well have a gap."]}}